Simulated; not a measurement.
{"formula": "Y2CuGa2", "space_group": "C2/m", "property": "surface energy and work function", "of": {"face": "(2 0 -1)", "termination": "Y, with YGa at 0.11 Å beneath it as cut"}, "method": {"name": "r²SCAN on a slab", "program": "dft", "known_error": "In our r²SCAN tests, work functions were 0.2 eV too low on average and up to 0.7 (37 faces of 16 crystals), and five elements' mean surface energies within 21% of measurement; compounds' are untested."}, "notes": ["The surface stress is rough: in our test on one face of a metal, it went from 0.8 to 1.9 N/m with the mesh and the thickness.", "The cut breaks 15.0 Y–Ga (3.04 to 3.23 Å), 12.5 Y–Y (3.69 to 3.82 Å), 5.0 Y–Cu (3.12 Å) and 2.5 Ga–Ga (2.65 Å) bonds per nm², for the two new faces together.", "The slab is bare and stoichiometric. A learned potential (PET-OMat) chose its cut and starting positions, from which r²SCAN relaxed it. A reconstruction may have been missed, and no other thickness was tried."], "values": {"surface_energy_J_per_m2": 0.96, "work_function_eV": 3.11, "tensile_surface_stress_averaged_over_directions_N_per_m": 1.2, "outer_atoms_move_out_from_slab_middle_A": {"Y": -0.08}}, "structure": {"cell": {"a": 10.462, "b": 4.309, "c": 10.502, "beta": 118.26}, "sites": [["Y", "4i", 0.0213, 0, 0.3356], ["Y", "4i", 0.188, 0, 0.1084], ["Cu", "4i", 0.2721, 0, 0.6549], ["Ga", "4i", 0.3562, 0, 0.4357], ["Ga", "4i", 0.4818, 0, 0.1156]], "relaxed_in": "r²SCAN", "starting_structure": "a calculated one from the Alexandria database", "slab": {"atoms": 30, "thickness_A": 15.7, "surface_cell": {"a": 4.31, "b": 9.5, "gamma": 76.9}}}, "ground_state": {"method": "r²SCAN", "program": "dft", "energy_above_hull_meV_per_atom": 16, "magnetic_order": "none"}, "run_times": {"this_property": ["The learned potential PET-OMat, first guess at the structure, which DFT may not use (10 atoms): 9 s on 4 vCPUs (Intel Xeon).", "The learned potential PET-OMat, screening and relaxations of candidate slabs, 3 runs (at most 112 atoms): from 53 s (1 face) to 4.0 min (15 faces) on 16 vCPUs (AMD EPYC), summing to 6.0 min.", "r²SCAN relaxation in a fixed cell, 4 runs (cell with vacuum): from 32 s (20 atoms, 81 k-points, 5 steps) to 2.0 min (30 atoms, 36 k-points, 5 steps) on 16 vCPUs, summing to 3.7 min.", "r²SCAN single point, 7 runs: from 27 s (10 atoms, 1,014 k-points) to 95 s (10 atoms, 1,352 k-points) on 16 vCPUs, summing to 5.6 min.", "Together these used 4.1 vCPU-hours.", "These runs were for 4 cuts of its faces together."]}}